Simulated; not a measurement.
{"title": "A matched pair for the selective deposition of HfO₂: HfCl₄, with Si(nPr)(OMe)₃ as the inhibitor, on Cu(111) and on Ta₂O₅", "precursor": "HfCl₄ [hafnium tetrachloride]", "inhibitor": "Si(nPr)(OMe)₃ [trimethoxy(propyl)silane]", "co-reactant": "H₂O [water]", "series": ["Selective deposition: HfCl₄ [hafnium tetrachloride], after each inhibitor, on two surfaces. The first is bare Cu(111), and the second is amorphous Ta₂O₅ with 4.7 OH per nm²", "Selective deposition: HfCl₄ [hafnium tetrachloride], after Si(nPr)(OMe)₃ [trimethoxy(propyl)silane], on two surfaces. The first is bare Cu(111), and the second is each member in turn"], "method": "Plane-wave PAW DFT, on periodic slabs. Learned potentials quenched any glass and proposed the poses and paths, and r²SCAN+rVV10 refined the lowest, so it gives the structures, bond lengths and charges. The other functionals' energies are single points on those structures, with hybrids only where the slab has a gap. A lower pose or path may exist, and only a few sorts of first reaction were searched. On a layer those were up to three sorts at what is left of the surface, and one attack on the inhibitor.", "known_errors": "Such calculations failed our test of whether they predict a measured selectivity. A kinetic rule, which we fixed beforehand, turned their energies into a call of growth on one surface, on the other, or with no selectivity. It was right for 22 of 50 published cases (44%), where always saying “no selectivity” is right for 25. Of the 25 selective cases it got 6 and had 3 backwards, and it called 9 of the other 25 selective. Where all the functionals agreed it was right for 19 of 38. On 24 further cases it got 11, as does that same guess. This tests the slabs, the energies and that rule together, and says nothing of any one energy's accuracy. The simpler comparisons of rates that are given here weren't tested themselves, and neither they nor the methods' agreement should be read as a forecast of whether or where a film grows. Each surface is one small, ideal patch, which is taken to stay as it is. A rate is that of the most reactive site that was found, however scarce, so a face with few such sites can seem as reactive as one with many. Steps, grain boundaries, dirt, later reactions, the precursor's decomposition in the gas and the growth of nuclei are left out, so a ratio of first steps' rates isn't a film's selectivity. This method's transition states missed our check against measurements: r²SCAN+rVV10 put 18 of 19, mostly of small molecules on silicon and metals, lower against the gas than experiments do, and was off by 0.38 eV on average (76% of their mean size, or 3.7 decades in a rate at 250 °C), and rev-vdW-DF2 by 0.30 eV (59%). A second check judged r²SCAN+rVV10's mean errors by pass marks that we fixed beforehand. Its measurements are mostly of small molecules, and its desorptions mostly of weakly bound ones, near 200 K. The 55 free-energy barriers to desorption from metals were 22% off, mostly too high, which passes, but is no better than guessing one value for all (rev-vdW-DF2 was 30% off, mostly too low, and misses). Without Au and Ag r²SCAN+rVV10's error is 32%, which would miss. The 31 on bare oxides and graphite were 18% off, which passes (rev-vdW-DF2 was 29% off, and misses). The 20 prefactors of desorption were 1.5 decades off, mostly too high, which only just passes, but is no better than guessing one value for all. The 16 free-energy barriers to a first reaction on metals were 26% off, mostly too low, which misses (rev-vdW-DF2 was 26% off, mostly too low, and misses). The 14 free-energy barriers to a layer's decomposition on metals were 51% off, mostly too high, which misses, and is no better than guessing one value for all (rev-vdW-DF2 was 50% off, and misses). The worst was four times too high, in a perfect layer that left its fragments no free site, and 3 more layers gave no value. The 10 chances that a precursor reacts at a collision were 4.2 decades off, too high in 8, which misses, and is no better than guessing one value for all (rev-vdW-DF2 was 4.0 decades off, too high in 8, and misses). About half of those references are our estimates from the dose that saturates a face, whereas the calculation is for its best site. The 12 chances that H₂ or CH₄ reacts at a collision with a metal were 1.6 decades off, too high in 12, which passes (rev-vdW-DF2 was 1.0 decades off, too high in 10, and passes). The 43 full layers' densities were 27% off, which misses. On metals the outcome was right for 42 of 43 molecules that react on heating, and 18 of 27 that leave whole, which misses. Another 5 of its slowest cases hadn't ended. No rate was checked for a precursor of Mo, Ru or Hf, on a native oxide, or for any precursor on a layer. The Ta₂O₅ slab isn't in its lowest form. The values here count from the slab as it was prepared, unless they say otherwise.", "definitions": "Energies are electronic ones, in eV, with no zero-point term. A binding energy, a top and a reaction energy count from the surface and the molecule apart, and are negative where they lie lower. A reaction's top is its highest saddle, or what stands in for one, and its products may lie higher still. Its barrier is that top above the whole molecule's bound state, as it's given. No barrier was searched between that state and the gas or a path's start, so the desorption barrier is taken as the binding's size. A reaction's values are those of the site where its path was followed, and its product may lie lower at another. A table of the fastest reaction's rates takes each method's own fastest at each temperature. But on a layer each reaction's way in from the gas was followed too, and gives the top where it's the harder step. A layer's loss counts from the intact layer, with any co-reactant apart. It's that of one of the better-held molecules, so a weaker one may go sooner, and the last ones later. A method that has no value for it is given r²SCAN+rVV10's in the fates. Those and the uptakes are a freshly dosed layer's, before any co-reactant. A star marks what is bound to the surface, and ·H a molecule or ligand that has taken up a hydrogen.", "rates": {"about": "Rates are by transition-state theory, from each named method's energies on r²SCAN+rVV10's structures, with a value for each temperature. The spread is the range of the methods' logarithms. rev-vdW-DF2 and optB88-vdW are close kin, so their agreement shows little. Gases are ideal, with their translation, rigid rotation, symmetry number and spin. Calculated vibrations are r²SCAN+rVV10's harmonic ones, of the whole molecule and of the surface's light atoms that it engages. A small imaginary one counts as real, and any under 50 cm⁻¹ is raised to that. Estimated vibrations come from a rule of ours, which turns a gas's rigid motions into soft vibrations and is fitted to calculated ones, so their prefactors are only typical ones. On 919 calculated states, most of them outside that fit, it misses the free energy's thermal part by 12% on average (about 13-fold in a rate at 280 °C), and by far more with bulky ligands, so it's shifted to match a like calculated state where there is one. Every site is taken to cover 0.2 nm², to match the calculated one, to ignore its neighbours and to trap each molecule that strikes it while it's empty. Desorption follows from that by detailed balance. “At once” marks a constant over kT/h, about 10¹³ s⁻¹, where this theory fails and no spread is given. A reaction's rate is how fast an unreacted site is converted for good, if that were its only reaction. A product can fall back until its by-product leaves, or until a further step uses it up, which is assumed to take a second. Only the time that a site spends unreacted is counted, so a rate can exceed that step's. A layer's group that leaves as a molecule counts as lost only once it's in the gas. An H atom that splits off an arriving molecule on a metal is assumed not to return. The rate includes the wait for a molecule, so it can't exceed the collisions, and methods that all reach that limit may still differ on the barrier. Tunnelling, other conformers and a weakly bound molecule's free gliding are left out, so the spread isn't the whole error. These are single steps on an ideal face, and not rates of growth.", "celsius": [150, 250, 350], "pressures_Pa": {"precursor": 10, "inhibitor": 100, "co-reactant": 100}}, "surfaces": {"Cu(111)": {"is": "bare Cu(111)", "work_function_eV": {"r²SCAN+rVV10": 4.93}}, "Ta₂O₅": {"is": "amorphous Ta₂O₅ with 4.7 OH per nm²", "note": "This is one patch of 1.3 nm² of one glass, whose sites differ from each other and from other patches'.", "slab's_band_edges_from_the_vacuum_eV": {"r²SCAN+rVV10": {"highest_filled": -6.63, "lowest_empty": -2.87}, "HSE06-D3(BJ)": {"highest_filled": -7.41, "lowest_empty": -2.54}}}}, "precursor_on_the_clean_surfaces": {"Cu(111)": {"cell": "0.88 nm², 64 atoms before the gas, 4×4 k-points and 510 eV", "whole_molecule": {"held_by": "4 bonds between its Hf and the face's Cu and 3 bonds between its Cl and the face's Cu", "shortest_distances_Å": {"its Hf to the face's Cu": 2.51, "its Cl to the face's Cu": 2.43}, "its_most_stretched_bond": "Hf–Cl, by 8%", "bader_charge_of_the_bound_molecule_e": -0.3, "binding_energy_eV": {"r²SCAN+rVV10": -1.24, "rev-vdW-DF2": -0.72, "optB88-vdW": -0.78, "spread": "0.52 eV (42%)"}, "vibrations": "calculated", "desorption": {"log10_prefactor_per_second_at_250_C": 16.5, "log10_rate_constant_per_second": {"r²SCAN+rVV10": [3.0, 5.6, 7.4], "rev-vdW-DF2": [9.2, 10.6, 11.6], "optB88-vdW": [8.5, 10.1, 11.1], "spread": [6.2, 5.0, 4.2]}}}, "fastest_reaction_by_r²SCAN+rVV10_at_250_C": {"equation": "HfCl₄ → HfCl₃* + Cl*", "doubts": ["Some of these results are doubtful; see the notes after them."], "sort": "scission of its Hf–Cl bond", "lengths_at_its_top_Å": {"Hf–Cl, parting": 2.95}, "bader_charge_of_the_gas's_atoms_at_its_end_e": -0.21, "barrier_eV": {"r²SCAN+rVV10": 0.13, "rev-vdW-DF2": 0.08, "optB88-vdW": 0.08, "spread": "0.05 eV (38%)"}, "top_eV": {"r²SCAN+rVV10": -1.11, "rev-vdW-DF2": -0.64, "optB88-vdW": -0.7, "spread": "0.47 eV (42%)"}, "reaction_energy_eV": {"r²SCAN+rVV10": -1.19, "rev-vdW-DF2": -0.71, "optB88-vdW": -0.77, "spread": "0.48 eV (40%)"}, "vibrations": "calculated", "log10_prefactor_per_second_at_250_C": 12.8, "notes_on_the_results": {"doubts": ["By r²SCAN+rVV10 at 250 °C its product mostly falls back, so its rate rests on the assumed further step, and would be higher if that is quicker, as when its parts move apart on the metal or one of them desorbs."]}}, "log10_rate_of_the_fastest_reaction_per_site_per_second": {"r²SCAN+rVV10": [0.0, -1.4, -3.1], "rev-vdW-DF2": [-4.6, -6.1, -7.0], "optB88-vdW": [-3.9, -5.5, -6.5], "spread": [4.6, 4.7, 3.9]}}, "Ta₂O₅": {"cell": "1.27 nm², 102 atoms before the gas, 1×1 k-points and 540 eV", "whole_molecule": {"held_by": "2 bonds between its Hf and the face's O, 1 bond between its Cl and the face's Ta and 2 hydrogen bonds between its Cl and the face's H", "shortest_distances_Å": {"its Hf to the face's O": 2.13, "its Cl to the face's Ta": 2.62, "its Cl to the face's H": 2.24}, "its_most_stretched_bond": "Hf–Cl, by 11%", "bader_charge_of_the_bound_molecule_e": -0.06, "binding_energy_eV": {"r²SCAN+rVV10": -2.21, "rev-vdW-DF2": -1.84, "optB88-vdW": -2.1, "HSE06-D3(BJ)": -2.33, "ωB97M-V": -2.36, "spread": "0.52 eV (24%)"}, "vibrations": "calculated", "desorption": {"log10_prefactor_per_second_at_250_C": 17.9, "log10_rate_constant_per_second": {"r²SCAN+rVV10": [-7.1, -2.3, 0.9], "rev-vdW-DF2": [-2.7, 1.3, 3.9], "optB88-vdW": [-5.7, -1.2, 1.9], "HSE06-D3(BJ)": [-8.6, -3.5, -0.1], "ωB97M-V": [-8.9, -3.8, -0.3], "spread": [6.2, 5.1, 4.2]}}}, "fastest_reaction_by_r²SCAN+rVV10_at_250_C": {"equation": "O–H* + HfCl₄ → O–HfCl₃* + HCl", "sort": "exchange of its Cl with the face's O–H", "lengths_at_its_top_Å": {"O–H, parting": 1.37, "H–Cl, forming": 1.44, "Hf–O, forming": 2.04}, "barrier_eV": {"r²SCAN+rVV10": 0.83, "rev-vdW-DF2": 0.7, "optB88-vdW": 0.76, "HSE06-D3(BJ)": 0.78, "ωB97M-V": 0.99, "spread": "0.29 eV (35%)"}, "top_eV": {"r²SCAN+rVV10": -1.38, "rev-vdW-DF2": -1.14, "optB88-vdW": -1.33, "HSE06-D3(BJ)": -1.56, "ωB97M-V": -1.37, "spread": "0.42 eV (30%)"}, "desorption_barrier_of_the_by_product_eV": {"r²SCAN+rVV10": 0.3, "rev-vdW-DF2": 0.3, "optB88-vdW": 0.33, "HSE06-D3(BJ)": 0.43, "ωB97M-V": 0.23, "spread": "0.20 eV (67%)"}, "vibrations": "calculated and estimated", "log10_prefactor_per_second_at_250_C": 13.5, "notes_on_the_results": {"doubts": ["A path with a saddle 0.28 eV lower was passed over, for its poorer product or its other stages."]}}, "log10_rate_of_the_fastest_reaction_per_site_per_second": {"r²SCAN+rVV10": [4.1, 4.1, 4.1], "rev-vdW-DF2": [4.2, 4.1, 4.1], "optB88-vdW": [4.1, 4.1, 4.1], "HSE06-D3(BJ)": [4.1, 4.1, 4.1], "ωB97M-V": [3.2, 4.1, 4.1], "spread": [1.0, 0.0, 0.0]}, "other_reactions": [{"equation": "HfCl₄ → HfCl₃* + Cl*", "doubts": ["Some of these results are doubtful; see the notes after them."], "r²SCAN+rVV10": {"reaction_energy_eV": -2.2}, "notes_on_the_results": {"doubts": ["At 250 °C its product mostly falls back.", "Its top has no imaginary vibration among the atoms that were moved, so it's very flat, or needs more of the face to move."]}}]}}, "inhibitor_on_the_clean_surfaces": {"Cu(111)": {"cell": "1.48 nm², 108 atoms before the gas, 3×3 k-points and 540 eV", "whole_molecule": {"held_by": "no bond or hydrogen bond, going by distances", "shortest_distances_Å": {"its O to the face's Cu": 2.24}, "bader_charge_of_the_bound_molecule_e": -0.05, "binding_energy_eV": {"r²SCAN+rVV10": -1.28, "rev-vdW-DF2": -0.89, "optB88-vdW": -1.09, "spread": "0.39 eV (30%)"}, "vibrations": "calculated", "desorption": {"log10_prefactor_per_second_at_250_C": 18.7, "log10_rate_constant_per_second": {"r²SCAN+rVV10": [4.3, 7.1, 8.9], "rev-vdW-DF2": [9.0, 10.9, 12.1], "optB88-vdW": [6.6, 8.9, 10.5], "spread": [4.7, 3.8, 3.2]}}}, "fastest_reaction_by_r²SCAN+rVV10_at_250_C": {"equation": "Si(nPr)(OMe)₃ → C₆H₁₅O₃Si* + H*, by C–H scission", "doubts": ["Some of these results are doubtful; see the notes after them."], "sort": "scission of one of its C–H bonds", "lengths_at_its_top_Å": {"C–H, parting": 1.71}, "bader_charge_of_the_gas's_atoms_at_its_end_e": -0.66, "barrier_eV": {"r²SCAN+rVV10": 1.35, "rev-vdW-DF2": 1.44, "optB88-vdW": 1.56, "spread": "0.21 eV (16%)"}, "top_eV": {"r²SCAN+rVV10": 0.07, "rev-vdW-DF2": 0.55, "optB88-vdW": 0.47, "spread": "0.48 eV"}, "reaction_energy_eV": {"r²SCAN+rVV10": -0.72, "rev-vdW-DF2": -0.12, "optB88-vdW": -0.22, "spread": "0.60 eV (83%)"}, "vibrations": "calculated and estimated", "log10_prefactor_per_second_at_250_C": 12.2, "notes_on_the_results": {"doubts": ["By r²SCAN+rVV10 at 250 °C its H could return within a second, so its rate holds only if that H is carried off.", "Its reaction energy is that of a lower form of the product, to which no way was calculated."]}}, "log10_rate_of_the_fastest_reaction_per_site_per_second": {"r²SCAN+rVV10": [-2.1, -1.2, -1.2], "rev-vdW-DF2": [-6.8, -5.8, -5.1], "optB88-vdW": [-5.9, -5.1, -4.5], "spread": [4.7, 4.6, 3.9]}, "other_reactions": [{"equation": "Si(nPr)(OMe)₃ → Si(nPr)(OMe)₂* + OMe*", "doubts": ["Some of these results are doubtful; see the notes after them."], "r²SCAN+rVV10": {"top_eV": -0.12, "reaction_energy_eV": -0.55}, "notes_on_the_results": {"doubts": ["At 250 °C its product mostly falls back.", "Its reaction energy is that of a lower form of the product, to which no way was calculated."]}}]}}, "inhibitor_layers": {"Cu(111)": {"form": "a layer of SiC₆H₁₅O₃ from Si(nPr)(OMe)₃, held by C–Cu and O–Cu bonds (Si(nPr)(OMe)₃ → SiC₆H₁₅O₃* + ½ H₂)", "molecules_in_the_cell": 3, "molecules_per_nm2": 2.0, "height_Å": 6.2, "bonds_to_the_face": {"C–Cu": {"for_each_molecule": 1.0, "mean_Å": 2.05}}, "share_of_the_face_hidden_from_above": 0.94, "widest_opening_from_above_Å": 1.5, "widest_opening_with_one_missing_Å": 4.8, "energy_of_adding_the_first_eV": {"r²SCAN+rVV10": -0.35, "rev-vdW-DF2": 0.07, "optB88-vdW": -0.09, "spread": "0.42 eV (120%)"}, "notes_on_the_results": {"doubts": ["By r²SCAN+rVV10 this form wouldn't be taken up in 100 s at 100 Pa and then stay for a second, between 100 and 300 °C, so the layer may not form.", "At 200 °C, with the inhibitor at 100 Pa and what it gives off at 0.1 Pa, this layer's free energy is about 1.4 eV a cell above that of the clean face, by r²SCAN+rVV10 and a lone molecule's thermal terms. So it would fill only with more of the inhibitor, or less of that gas."]}}, "Ta₂O₅": {"form": "a layer of SiC₅H₁₃O₂ from Si(nPr)(OMe)₃, held by Si–O bonds, in place of some of the face's H (Si(nPr)(OMe)₃ + H* → SiC₅H₁₃O₂* + CH₄O)", "molecules_in_the_cell": 2, "molecules_per_nm2": 1.6, "height_Å": 3.6, "bonds_to_the_face": {"Si–O": {"for_each_molecule": 1.0, "mean_Å": 1.62}}, "hydrogen_bonds": {"the face's O–H to its O": {"for_each_molecule": 1.5, "mean_Å": 1.76}}, "share_of_the_face_hidden_from_above": 0.65, "widest_opening_from_above_Å": 4.7, "widest_opening_with_one_missing_Å": 7.3, "face's_protons_left_in_the_cell": {"O–H": 4}, "energy_of_adding_the_first_eV": {"r²SCAN+rVV10": -1.3, "rev-vdW-DF2": -1.21, "optB88-vdW": -1.46, "HSE06-D3(BJ)": -1.56, "ωB97M-V": -1.37, "spread": "0.35 eV (27%)"}, "loss_by_heat": {"equation": "C₅H₁₃O₃Si* + H* → C₅H₁₄O₃Si", "doubts": ["Some of these results are doubtful; see the notes after them."], "top_eV": {"r²SCAN+rVV10": 1.41, "rev-vdW-DF2": 1.4, "optB88-vdW": 1.41, "HSE06-D3(BJ)": 1.58, "ωB97M-V": 1.44, "spread": "0.18 eV (13%)"}, "vibrations": "calculated", "log10_rate_per_molecule_per_second": {"r²SCAN+rVV10": [-6.1, -1.2, 1.2], "rev-vdW-DF2": [-3.9, -0.8, 1.3], "optB88-vdW": [-8.3, -2.7, 0.9], "HSE06-D3(BJ)": [-8.2, -2.8, -0.2], "ωB97M-V": [-7.8, -2.3, 0.9], "spread": [4.4, 2.0, 1.5]}, "notes_on_the_results": {"doubts": ["A stretch of its way has no located saddle, and a higher one may lie there.", "The layer is crowded, in that its weakest molecule gains 0.3 eV less than a lone one in r²SCAN+rVV10. Any one molecule's loss can relieve that, so a fast loss may only thin the layer."]}}, "loss_by_H₂O": {"equation": "C₅H₁₃O₃Si* + H₂O → C₅H₁₄O₃Si + OH*", "doubts": ["Some of these results are doubtful; see the notes after them."], "top_eV": {"r²SCAN+rVV10": 0.55, "rev-vdW-DF2": 0.57, "optB88-vdW": 0.56, "HSE06-D3(BJ)": 0.68, "ωB97M-V": 0.71, "spread": "0.16 eV (29%)"}, "vibrations": "calculated", "log10_rate_per_molecule_per_second": {"r²SCAN+rVV10": [-6.2, -3.7, -2.7], "rev-vdW-DF2": [-5.2, -3.7, -2.8], "optB88-vdW": [-9.0, -5.2, -3.0], "HSE06-D3(BJ)": [-9.4, -5.6, -3.8], "ωB97M-V": [-7.7, -5.2, -4.0], "spread": [4.2, 1.9, 1.3]}, "notes_on_the_results": {"doubts": ["The layer is crowded, in that its weakest molecule gains 0.3 eV less than a lone one in r²SCAN+rVV10. Any one molecule's loss can relieve that, so a fast loss may only thin the layer."]}}}}, "precursor_on_a_full_layer": {"Cu(111)": "It wasn't calculated, since this layer isn't shown to stay at any of these temperatures, by any of the methods.", "Ta₂O₅": {"note": "These take the layer as given, though r²SCAN+rVV10 doesn't show it to stay at 350 °C.", "cell": "1.27 nm², with 142 atoms in the slab and its layer, 1×1 k-points and a cutoff of 540 eV", "not_searched": ["The clean face's reaction HfCl₄ → HfCl₃* + Cl* wasn't searched here."], "whole_molecule": {"held_by": "bonding of its Hf to the face's O and hydrogen bonding of its Cl to the face's H", "shortest_distances_Å": {"its Cl to the face's H": 2.05, "its Hf to the face's O": 2.08}, "height_of_its_Hf_above_the_undisturbed_layer's_highest_heavy_atom_Å": -2.0, "bader_charge_of_the_bound_molecule_e": -0.09, "binding_energy_eV": {"r²SCAN+rVV10": -1.43, "rev-vdW-DF2": -1.26, "optB88-vdW": -1.49, "HSE06-D3(BJ)": -1.64, "ωB97M-V": -1.49, "spread": "0.38 eV (27%)"}, "vibrations": "estimated", "desorption": {"log10_prefactor_per_second_at_250_C": 17.1, "log10_rate_constant_per_second": {"r²SCAN+rVV10": [-0.1, 3.2, 5.4], "rev-vdW-DF2": [1.9, 4.9, 6.8], "optB88-vdW": [-0.8, 2.6, 4.9], "HSE06-D3(BJ)": [-2.5, 1.2, 3.8], "ωB97M-V": [-0.8, 2.6, 5.0], "spread": [4.4, 3.7, 3.0]}}}, "fastest_reaction_by_r²SCAN+rVV10_at_250_C": {"equation": "O–H* + HfCl₄ → O–HfCl₃* + HCl", "sort": "exchange of its Cl with the face's O–H", "lengths_at_its_top_Å": {"O–H, parting": 1.27, "H–Cl, forming": 1.49, "Hf–O, forming": 2.01}, "barrier_eV": {"r²SCAN+rVV10": 0.66, "rev-vdW-DF2": 0.69, "optB88-vdW": 0.7, "HSE06-D3(BJ)": 0.78, "ωB97M-V": 0.72, "spread": "0.12 eV (18%)"}, "top_eV": {"r²SCAN+rVV10": -0.77, "rev-vdW-DF2": -0.57, "optB88-vdW": -0.79, "HSE06-D3(BJ)": -0.85, "ωB97M-V": -0.77, "spread": "0.28 eV (36%)"}, "desorption_barrier_of_the_by_product_eV": {"r²SCAN+rVV10": 0.36, "rev-vdW-DF2": 0.31, "optB88-vdW": 0.38, "HSE06-D3(BJ)": 0.39, "ωB97M-V": 0.33, "spread": "0.08 eV (22%)"}, "vibrations": "calculated and estimated", "log10_prefactor_per_second_at_250_C": 13.1}, "log10_rate_of_the_fastest_reaction_per_site_per_second": {"r²SCAN+rVV10": [4.1, 4.1, 4.1], "rev-vdW-DF2": [4.1, 4.1, 4.0], "optB88-vdW": [4.1, 4.1, 4.1], "HSE06-D3(BJ)": [3.7, 4.1, 4.1], "ωB97M-V": [4.0, 4.1, 4.1], "spread": [0.4, 0.0, 0.1]}, "other_reactions": [{"equation": "O–[C₅H₁₃O₂Si]* + HfCl₄ → O–HfCl₃* + [C₅H₁₃O₂Si]Cl, where the inhibitor's group is in square brackets", "r²SCAN+rVV10": {"top_eV": 0.39}}]}}, "precursor_on_a_layer_with_one_molecule_missing": {"Cu(111)": "It wasn't calculated, since this layer isn't shown to stay at any of these temperatures, by any of the methods.", "Ta₂O₅": {"note": "These take the layer as given, though r²SCAN+rVV10 doesn't show it to stay at 350 °C.", "cell": "1.27 nm², with 122 atoms in the slab and its layer, 1×1 k-points and a cutoff of 540 eV", "not_searched": ["The clean face's reaction HfCl₄ → HfCl₃* + Cl* wasn't searched here."], "whole_molecule": {"held_by": "bonding of its Hf to the face's O and hydrogen bonding of its Cl to the face's H", "shortest_distances_Å": {"its Cl to the face's H": 2.05, "its Hf to the face's O": 2.28}, "height_of_its_Hf_above_the_undisturbed_layer's_highest_heavy_atom_Å": 0.3, "bader_charge_of_the_bound_molecule_e": -0.07, "binding_energy_eV": {"r²SCAN+rVV10": -1.85, "rev-vdW-DF2": -1.53, "optB88-vdW": -1.75, "HSE06-D3(BJ)": -1.94, "ωB97M-V": -1.94, "spread": "0.41 eV (22%)"}, "vibrations": "estimated", "desorption": {"log10_prefactor_per_second_at_250_C": 18.7, "log10_rate_constant_per_second": {"r²SCAN+rVV10": [-3.1, 1.1, 3.9], "rev-vdW-DF2": [0.7, 4.1, 6.5], "optB88-vdW": [-1.9, 2.1, 4.7], "HSE06-D3(BJ)": [-4.1, 0.2, 3.2], "ωB97M-V": [-4.2, 0.2, 3.1], "spread": [4.9, 3.9, 3.4]}}}, "fastest_reaction_by_r²SCAN+rVV10_at_250_C": {"equation": "O–H* + HfCl₄ → O–HfCl₃* + HCl", "sort": "exchange of its Cl with the face's O–H", "lengths_at_its_top_Å": {"O–H, parting": 1.65, "H–Cl, forming": 1.35, "Hf–O, forming": 2.23}, "barrier_eV": {"r²SCAN+rVV10": 0.62, "rev-vdW-DF2": 0.56, "optB88-vdW": 0.55, "HSE06-D3(BJ)": 0.68, "ωB97M-V": 0.63, "spread": "0.13 eV (21%)"}, "top_eV": {"r²SCAN+rVV10": -1.23, "rev-vdW-DF2": -0.97, "optB88-vdW": -1.19, "HSE06-D3(BJ)": -1.26, "ωB97M-V": -1.31, "spread": "0.34 eV (28%)"}, "vibrations": "calculated and estimated", "log10_prefactor_per_second_at_250_C": 13.1, "notes_on_the_results": {"doubts": ["In DFT its products didn't keep the equation's bonds while they lay together on the surface, so only their energy apart is given."]}}, "log10_rate_of_the_fastest_reaction_per_site_per_second": {"r²SCAN+rVV10": [4.1, 4.1, 4.1], "rev-vdW-DF2": [4.2, 4.1, 4.1], "optB88-vdW": [4.2, 4.1, 4.1], "HSE06-D3(BJ)": [4.1, 4.1, 4.1], "ωB97M-V": [4.1, 4.1, 4.1], "spread": [0.1, 0.0, 0.0]}, "other_reactions": [{"equation": "O–[C₅H₁₃O₂Si]* + HfCl₄ → O–HfCl₃* + [C₅H₁₃O₂Si]Cl, where the inhibitor's group is in square brackets", "r²SCAN+rVV10": {"top_eV": 0.56}}]}}, "run_times": {"about": "Measured hours of all the calculations that this pair draws on, most of which other records share. A card is a GPU.", "programs": ["dft", "dft", "PET-MAD-S 1.6.0", "simple-dftd3 1.7"], "r²SCAN+rVV10": {"core_hours": 1362.97}, "rev-vdW-DF2": {"core_hours": 100.07}, "optB88-vdW": {"core_hours": 106.83}, "HSE06-D3(BJ)": {"core_hours": 167.75, "card_hours": 0.17}, "ωB97M-V": {"core_hours": 525.24, "card_hours": 0.44}, "searches, and other runs": {"core_hours": 501.35, "card_hours": 0.29}}}